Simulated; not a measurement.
{"formula": "URu2Si2", "space_group": "I4/mmm", "property": "the optical frequencies, with the atoms that move in each", "method": {"name": "lattice dynamics at Γ, starting from the crystal as relaxed in RPBE", "program": "our DFT code", "run_in": "RPBE", "as_run": ["Our DFT code calculated the vibrations at Γ by perturbation theory in RPBE, for the relaxed crystal, in its magnetic order and averaged over that order's domains."], "in_general": "The harmonic frequencies at the zone centre of the primitive cell are calculated in the ground state's own method and magnetic order, for a metal or an insulator. They leave out the longitudinal shift, anharmonicity and the rest of the zone, so they can't show that a crystal is stable. Against 15 or more crystals' measurements, r²SCAN's and HSE06's highest frequency was typically 2 or 3% off, more if soft. Our DFT code gives the force constants, or VASP the forces on displaced atoms, from which our own scripts take them. The scripts impose the crystal's symmetry and the acoustic sum rule, and find the modes."}, "notes": ["Our DFT code calculated the vibrations at Γ by perturbation theory in RPBE, for the relaxed crystal, in its magnetic order and averaged over that order's domains."], "values": {"lowest_optical_vibration_at_Γ_in_cm⁻¹": 98, "highest_vibration_at_Γ_without_the_longitudinal_shift_in_cm⁻¹": 426}, "structure": {"cell": {"a": 4.176, "c": 9.626}, "sites": [["U", "2a", 0, 0, 0], ["Ru", "4d", 0, 0.5, 0.25], ["Si", "4e", 0, 0, 0.3729]], "relaxed_in": "RPBE", "starting_structure": "a measured one from the Crystallography Open Database"}, "notes_on_the_results": {"notes": ["Optical vibrations at Γ in cm⁻¹, each with the element that has the largest share of its kinetic energy: 98 (52% U), 106 (×2, 52% U), 151 (100% Ru), 201 (×2, 76% Ru), 324 (82% Si), 357 (×2, 83% Si), 372 (×2, 76% Si), 426 (100% Si).", "Each element's frequency in cm⁻¹, if one of its atoms moved in every primitive cell, all in step, with the other atoms held, as a root mean square over sites and directions: U 78, Ru 194 and Si 344. The root mean square of all the frequencies at Γ, with the three acoustic ones as zero, is 252 cm⁻¹."]}, "run_times": {"this_calculation": ["Our DFT code, RPBE DFPT Γ-point phonons with their ground state (10 atoms, 576 k-points, spin-polarised): 15 min on 16 vCPUs (AMD EPYC)."]}}